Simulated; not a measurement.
{"formula": "Hf5VRu4", "space_group": "P4/mmm", "property": "relaxed structure and formation energy", "method": {"name": "r²SCAN", "program": "our DFT code", "known_error": "On magnetic metals in our tests, it missed measured formation enthalpies by 0.08 eV per atom and volumes by 2% on average. Its competing phases and elements may have used any of our builds. Put on one zero, their energies agreed within 0.13 meV per atom in nine of ten, but about one magnetic run in fifty ended in another state."}, "notes": ["A learned potential took the relaxation's first steps, and DFT finished it. No distortion of lower symmetry was looked for, except any that an order of spins or orbitals brings, so the crystal may be unstable against one.", "The values with spin–orbit coupling rest on a further run, with no atom moved and the spins started along c. All the others leave it out. In our tests on six compounds, our DFT code and VASP differed by 0.01 eV per atom on average in the coupling's effect on the formation energy.", "The hull is built from a list of measured and predicted phases of these elements, in the same method. Most of those were relaxed by a learned potential and then loosely by DFT, which in a few left the potential's cell as it was.", "In our tests the cohesive energies of 22 transition metals missed by 0.4 eV per atom on average, and a compound carries its elements' errors in proportion.", "The states at the Fermi level are averaged over about 0.1 eV.", "A label such as Hf1 counts that element's sites, in the structure's order.", "The formation energy is relative to hcp Hf, bcc V and hcp Ru.", "Our list of phases has no other structure of this formula, so none was compared.", "r²SCAN can give a metal moments that are too large, or that the real one lacks, and can choose the wrong order."], "structure": {"cell": {"a": 3.247, "c": 16.326}, "sites": [["Hf", "1a", 0, 0, 0], ["Hf", "2g", 0, 0, 0.1972], ["Hf", "2g", 0, 0, 0.3941], ["V", "1d", 0.5, 0.5, 0.5], ["Ru", "2h", 0.5, 0.5, 0.0989], ["Ru", "2h", 0.5, 0.5, 0.2968]], "relaxed_in": "r²SCAN", "before_relaxation": {"source": "a calculated one from the Alexandria database", "space_group": "P4/mmm", "cell": {"a": 3.237, "c": 16.442}, "sites": [["Hf", "1a", 0, 0, 0], ["Hf", "2g", 0, 0, 0.1988], ["Hf", "2g", 0, 0, 0.3964], ["V", "1d", 0.5, 0.5, 0.5], ["Ru", "2h", 0.5, 0.5, 0.0988], ["Ru", "2h", 0.5, 0.5, 0.2958]]}}, "values": {"formation_energy_eV_per_atom": -0.708, "energy_above_hull_meV_per_atom": 0, "cohesive_energy_eV_per_atom": 6.87, "band_gap_eV": 0.0, "states_at_fermi_level_per_eV_per_atom": 0.2, "unenhanced_sommerfeld_coefficient_mJ_per_K2_per_mol_of_atoms": 0.48, "density_g_per_cm3": 13.0, "volume_Å3_per_atom": 17.21, "magnetic_order": "antiferromagnetic", "kind_of_order_is_decided_in_this_method": true, "net_moment_μB_per_formula_unit": 0.0, "formation_energy_with_spin_orbit_eV_per_atom": -0.718, "band_gap_with_spin_orbit_eV": 0.0, "states_at_fermi_level_with_spin_orbit_per_eV_per_atom": 0.21, "dimensions_of_bonding": 3, "is_polar": false, "nearest_neighbours_Å": {"Hf–Ru": 2.79, "Hf–V": 2.87}, "neighbours": {"Hf1": "8 Ru at 2.81 Å and 6 Hf (2 at 3.22 and 4 at 3.25 Å)", "Hf2": "8 Ru (4 at 2.80 and 4 at 2.81 Å) and 6 Hf (2 at 3.22 and 4 at 3.25 Å)", "Hf3": "4 Ru at 2.79 Å, 4 V at 2.87 Å and 6 Hf (1 at 3.22, 4 at 3.25 and 1 at 3.46 Å)", "V": "8 Hf at 2.87 Å, 4 V at 3.25 Å and 2 Ru at 3.32 Å", "Ru1": "8 Hf (4 at 2.80 and 4 at 2.81 Å) and 6 Ru (2 at 3.23 and 4 at 3.25 Å)", "Ru2": "8 Hf (4 at 2.79 and 4 at 2.81 Å), 5 Ru (1 at 3.23 and 4 at 3.25 Å) and 1 V at 3.32 Å"}, "lowest_mixture_of_other_formulas": [{"formula": "HfRu", "space_group": "Pm-3m", "share_of_atoms": 0.733, "formation_energy_eV_per_atom": -0.864, "structure_is_from": "the Materials Project"}, {"formula": "Hf2V3Ru", "space_group": "R-3m", "share_of_atoms": 0.2, "formation_energy_eV_per_atom": -0.333, "structure_is_from": "Alexandria"}, {"formula": "Hf", "share_of_atoms": 0.067}], "energy_above_that_mixture_meV_per_atom": -8}, "notes_on_the_results": {"notes": ["It has no gap, as the valence and conduction bands overlap, by at least 0.41 eV.", "With spin–orbit coupling it has no gap, as the valence and conduction bands overlap by at least 0.39 eV. Without it there is none, as they overlap by at least 0.41 eV. The two overlaps come from different k-points, so a change in them needn't all be the coupling's."]}, "run_times": {"relaxation_and_ground_state": ["The learned potential PET-OMat, first guess at the structure, which DFT may not use (10 atoms): 8 s on 4 vCPUs (Intel Xeon).", "Our DFT code, r²SCAN single point, 5 runs (10 atoms): from 12 s (256 k-points, light settings) to 66 s (484 k-points, spin-polarised) on 4 vCPUs (Intel Xeon), summing to 2.3 min.", "Our DFT code, r²SCAN single point, 9 runs (spin-polarised): from 10 s (20 atoms, 128 k-points, light settings) to 2.2 min (20 atoms, 512 k-points) on 16 vCPUs, summing to 7.7 min.", "Our DFT code, r²SCAN relaxation, 4 runs (spin-polarised): from 16 s (20 atoms, 128 k-points, 5 steps) to 1.9 min (40 atoms, 81 k-points, 5 steps) on 16 vCPUs, summing to 3.2 min.", "Our DFT code, r²SCAN single point with band energies, 3 runs (40 atoms, 256 k-points, spin-polarised): from 2.2 min (bands at 64 k-points) to 3.6 min (bands at 42 k-points) on 16 vCPUs, summing to 8.9 min.", "Our DFT code, r²SCAN single point with density of states (40 atoms, 49 k-points, 392-point k-mesh for the density of states, spin-polarised): 60 s on 16 vCPUs (AMD EPYC).", "Our DFT code, r²SCAN+SOC single point with density of states (40 atoms, 49 k-points, 392-point k-mesh for the density of states): 5.1 min on 16 vCPUs (AMD EPYC).", "Our DFT code, r²SCAN+SOC single point with band energies (40 atoms, 49 k-points, bands at 11 k-points): 3.6 min on 16 vCPUs (AMD EPYC).", "Together these used 8.0 vCPU-hours."]}}